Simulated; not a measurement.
{"formula": "C20H6F10N2", "space_group": "P-1", "property": "electric field gradients and quadrupole couplings", "method": {"name": "r²SCAN+rVV10", "program": "dft", "known_error": "In our tests on 74 crystals, 83 quadrupole couplings of various elements lay typically 10% from the measured ones, and within 25% four times in five, though small ones can be far off."}, "notes": ["The gradients are for atoms at rest. Vzz is the tensor's principal value of largest size. A coupling is the size of eQVzz/h, for the isotope's tabulated quadrupole moment Q (Stone, IAEA, INDC(NDS)-0833, 2021). A site's number counts its element's sites in the structure's order.", "Our tests had no ²H, and no ¹⁴N in a molecule. Where water or a CH₃, NH₃ or NH₄ group turns, a measured coupling is an average, and can be far smaller."], "caution": "The crystal's structure or ground state is in some doubt; see the notes after the results.", "structure": {"cell": {"a": 5.735, "b": 7.78, "c": 9.871, "alpha": 111.59, "beta": 99.53, "gamma": 96.3}, "sites": [["C", "2i", 0.0423, 0.3582, 0.2042], ["C", "2i", 0.1847, 0.6939, 0.2379], ["C", "2i", 0.2238, 0.5277, 0.255], ["C", "2i", 0.2661, 0.0061, 0.9368], ["C", "2i", 0.3221, 0.8357, 0.9388], ["C", "2i", 0.3644, 0.8513, 0.2906], ["C", "2i", 0.3613, 0.3138, 0.6193], ["C", "2i", 0.4062, 0.1527, 0.6401], ["C", "2i", 0.442, 0.1665, 0.9962], ["C", "2i", 0.4557, 0.5312, 0.3291], ["H", "2i", 0.091, 0.2541, 0.2483], ["H", "2i", 0.085, 0.0143, 0.8904], ["H", "2i", 0.401, 0.2986, 0.9944], ["N", "2i", 0.1588, 0.6663, 0.886], ["F", "2i", 0.0314, 0.2901, 0.8243], ["F", "2i", 0.1442, 0.3181, 0.5492], ["F", "2i", 0.2322, 0.0031, 0.5932], ["F", "2i", 0.3169, 1.0097, 0.2786], ["F", "2i", 0.4927, 0.6204, 0.6479]], "relaxed_in": "r²SCAN+rVV10", "starting_structure": "a measured one from the Crystallography Open Database"}, "values": {"sites": {"C1": {"Vzz_1e21_V_per_m2": 2.92, "asymmetry": 0.28}, "C2": {"Vzz_1e21_V_per_m2": 3.87, "asymmetry": 0.7}, "C3": {"Vzz_1e21_V_per_m2": 1.09, "asymmetry": 0.35}, "C4": {"Vzz_1e21_V_per_m2": 2.76, "asymmetry": 0.1}, "C5": {"Vzz_1e21_V_per_m2": -2.48, "asymmetry": 0.68}, "C6": {"Vzz_1e21_V_per_m2": 4.31, "asymmetry": 0.38}, "C7": {"Vzz_1e21_V_per_m2": 4.24, "asymmetry": 0.39}, "C8": {"Vzz_1e21_V_per_m2": 3.97, "asymmetry": 0.61}, "C9": {"Vzz_1e21_V_per_m2": 2.98, "asymmetry": 0.16}, "C10": {"Vzz_1e21_V_per_m2": 4.0, "asymmetry": 0.7}, "H1": {"Vzz_1e21_V_per_m2": 2.64, "asymmetry": 0.09, "isotope": "2H", "quadrupole_coupling_size_MHz": 0.183, "highest_NQR_line_MHz": 0.141}, "H2": {"Vzz_1e21_V_per_m2": 2.87, "asymmetry": 0.07, "isotope": "2H", "quadrupole_coupling_size_MHz": 0.199, "highest_NQR_line_MHz": 0.152}, "H3": {"Vzz_1e21_V_per_m2": 2.84, "asymmetry": 0.05, "isotope": "2H", "quadrupole_coupling_size_MHz": 0.197, "highest_NQR_line_MHz": 0.15}, "N": {"Vzz_1e21_V_per_m2": -10.1, "asymmetry": 0.27, "Vzz_axis": "at 55° to its shortest bond (to C)", "isotope": "14N", "quadrupole_coupling_size_MHz": 4.99, "highest_NQR_line_MHz": 4.08}, "F1": {"Vzz_1e21_V_per_m2": 28.6, "asymmetry": 0.21}, "F2": {"Vzz_1e21_V_per_m2": 29.1, "asymmetry": 0.13}, "F3": {"Vzz_1e21_V_per_m2": 28.9, "asymmetry": 0.17}, "F4": {"Vzz_1e21_V_per_m2": 29.0, "asymmetry": 0.12}, "F5": {"Vzz_1e21_V_per_m2": 28.4, "asymmetry": 0.16}}}, "ground_state": {"method": "r²SCAN+rVV10", "program": "dft", "energy_above_hull_meV_per_atom": 364, "magnetic_order": "none"}, "notes_on_the_results": {"notes": ["By Löwdin's projections, N's p orbital along the axis of Vzz holds 1.62 electrons, and the two across it 1.14 each on average. These counts move charge from anions to cations, so they compare only between sites with like neighbours, and to about 0.03 electron. In our tests such counts followed large changes of a gradient, but not always those of about 10%.", "The remaining notes are on the crystal's structure and ground state.", "Its volume ends 8% smaller than in the measured structure from which it began. The calculation leaves out thermal and zero-point expansion.", "In our tests on crystals of molecules, so narrow a gap in r²SCAN+rVV10 was typically 25 to 40% narrower than HSE06's, which may itself be too narrow."]}, "run_times": {"this_property": ["r²SCAN+rVV10 single point with electric field gradients (38 atoms, 112 k-points): 18 s on 16 vCPUs (AMD EPYC).", "r²SCAN+rVV10 single point (38 atoms, 112 k-points): 20 s on 16 vCPUs (AMD EPYC).", "Together these used 10 vCPU-minutes."]}}